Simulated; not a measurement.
{"formula": "Y2O2Se", "space_group": "I4/mmm", "property": "spin–orbit splittings at the band edges", "method": {"name": "r²SCAN with spin–orbit coupling", "program": "dft", "known_error": "In our tests on 11 semiconductors with no atom heavier than tellurium, r²SCAN's split-off energies were typically 5% under the measured ones (in Carrier and Wei, arXiv:cond-mat/0403409), while its gaps are usually too narrow, and its spin splittings have had only one test against measurement (Sakano et al., arXiv:1205.3005)."}, "notes": ["The bands, and so the gap, were made self-consistent with spin–orbit coupling, with no atom moved.", "The crystal has an inversion, which with time reversal keeps every level twofold, so no band's spins are split.", "Coordinates of k are in the reciprocal axes of the conventional cell.", "The remaining notes are on the crystal's structure and ground state.", "The gap in r²SCAN is typically 20 to 30% too narrow, by our tests."], "values": {"r²SCAN_gap_without_the_coupling_eV": 2.62, "r²SCAN_gap_with_the_coupling_eV": 2.62, "valence_top_at": "near k = (0.37, 0, 0.04)", "conduction_bottom_at": "near k = (0.5, 0.5, 0.17)", "valence_spin_splitting_meV": 0, "valence_spin_splitting_coefficient_α_eV_Å": 0, "conduction_spin_splitting_meV": 0, "conduction_spin_splitting_coefficient_α_eV_Å": 0}, "structure": {"cell": {"a": 3.82, "c": 12.079}, "sites": [["Y", "4e", 0, 0, 0.3429], ["O", "4d", 0, 0.5, 0.25], ["Se", "2a", 0, 0, 0]], "relaxed_in": "r²SCAN", "starting_structure": "a calculated one from the Alexandria database"}, "ground_state": {"method": "r²SCAN", "program": "dft", "energy_above_hull_meV_per_atom": 45, "magnetic_order": "none"}, "notes_on_the_results": {"notes": ["Without the coupling, neither edge is a threefold level that lies clear of the other bands, so no split-off energy is given.", "The remaining notes are on the crystal's structure and ground state.", "The crystal lies 45 meV per atom above another structure of this formula, one from the Materials Project in space group P-3m1."]}, "run_times": {"this_property": ["r²SCAN+SOC single point with band energies (5 atoms, 100 k-points, with a search for the band edges over many further k-points): 8 s on 16 vCPUs (AMD EPYC)."]}}